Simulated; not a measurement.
{"series": "Ions by the loss of Br from SiFBrX, in the gas", "what_changes": "the ligand X", "about": "These values are gathered from the members' own records, and the series may have further members that aren't given here. A pair of members is compared in the methods that have both. The methods disagree on it if two put it in opposite orders, each by more than any stated margin, and it's otherwise too close to tell if one is within that margin. Signs are counted likewise. A percentage is null where the mean size is within the margin. Agreement between methods doesn't show that they're right.", "quantities": [{"quantity": "the threshold at 0 K of dissociative attachment, with the electron on what is lost, in eV", "methods_and_checks": ["A threshold is the least energy that an electron has to bring for the parts at rest, with no barrier or resonance calculated, and a negative one means that the step gives out energy. Single points in PySCF, in a triple-zeta basis with diffuse functions (quadruple zeta for CCSD(T)), on ωB97X-D3(BJ) structures, with a shared spin–orbit shift and, unless the value is vertical, zero-point energy. A member may never have been made. Each ion has the lowest form that any start reached. Other isomers weren't searched for, and may lie lower. Thresholds of attachment aren't checked against measurements."], "members": [{"member": "e⁻ + SiHFBr → SiHF + Br⁻ (X = H)", "ωB97M-V": -0.75, "PBE0-D3(BJ)": -0.37, "r²SCAN-D4": -0.25, "B2GP-PLYP-D3(BJ)": -0.53, "CCSD(T)": -0.67}, {"member": "e⁻ + SiFClBr → SiFCl + Br⁻ (X = Cl)", "ωB97M-V": -1.4, "PBE0-D3(BJ)": -1.02, "r²SCAN-D4": -0.92, "B2GP-PLYP-D3(BJ)": -1.17, "CCSD(T)": -1.29}, {"member": "e⁻ + SiFBrI → SiFI + Br⁻ (X = I)", "ωB97M-V": -1.27, "PBE0-D3(BJ)": -0.92, "r²SCAN-D4": -0.85, "B2GP-PLYP-D3(BJ)": -1.06, "CCSD(T)": -1.18}], "agreement": {"margin": 0.05, "all methods": {"on_each_member's_sign": {"agree": 3, "disagree": 0}, "on_each_pair's_order": {"agree": 3, "disagree": 0}}, "PBE0-D3(BJ) against ωB97M-V": {"on_each_member's_sign": {"agree": 3, "disagree": 0}, "on_each_pair's_order": {"agree": 3, "disagree": 0}, "mean_difference": 0.37, "mean_absolute_difference_as_percent_of_the_mean_size": 32.5, "mean_absolute_difference_in_changes_between_members_as_percent_of_their_mean_size": 4.6}, "r²SCAN-D4 against ωB97M-V": {"on_each_member's_sign": {"agree": 3, "disagree": 0}, "on_each_pair's_order": {"agree": 3, "disagree": 0}, "mean_difference": 0.467, "mean_absolute_difference_as_percent_of_the_mean_size": 40.9, "mean_absolute_difference_in_changes_between_members_as_percent_of_their_mean_size": 12.3}, "B2GP-PLYP-D3(BJ) against ωB97M-V": {"on_each_member's_sign": {"agree": 3, "disagree": 0}, "on_each_pair's_order": {"agree": 3, "disagree": 0}, "mean_difference": 0.22, "mean_absolute_difference_as_percent_of_the_mean_size": 19.3, "mean_absolute_difference_in_changes_between_members_as_percent_of_their_mean_size": 3.1}, "CCSD(T) against ωB97M-V": {"on_each_member's_sign": {"agree": 3, "disagree": 0}, "on_each_pair's_order": {"agree": 3, "disagree": 0}, "mean_difference": 0.0933, "mean_absolute_difference_as_percent_of_the_mean_size": 8.2, "mean_absolute_difference_in_changes_between_members_as_percent_of_their_mean_size": 4.6}}}, {"quantity": "the threshold at 0 K of dissociative ionisation, in eV", "methods_and_checks": ["A threshold is the least energy that an electron has to bring for the parts at rest, with no barrier or resonance calculated, and a negative one means that the step gives out energy. Single points in PySCF, in a triple-zeta basis with diffuse functions (quadruple zeta for CCSD(T)), on ωB97X-D3(BJ) structures, with a shared spin–orbit shift and, unless the value is vertical, zero-point energy. A member may never have been made. Each ion has the lowest form that any start reached. Other isomers weren't searched for, and may lie lower. The check that follows covers only the members that are marked as within it. On 16 measured thresholds of dissociative ionisation (of halomethanes, three hydrides and three carbonyls), ωB97M-V is off by a mean of 0.25 eV (2.1%), which passes the limit of 3% that was set beforehand, as do its trends."], "members": [{"member": "e⁻ + SiHFBr → SiHF⁺ + Br + 2 e⁻ (X = H)", "ωB97M-V": 11.93, "PBE0-D3(BJ)": 12.21, "r²SCAN-D4": 12.28, "B2GP-PLYP-D3(BJ)": 12.03, "CCSD(T)": 12.08}, {"member": "e⁻ + SiFClBr → SiFCl⁺ + Br + 2 e⁻ (X = Cl)", "ωB97M-V": 11.95, "PBE0-D3(BJ)": 12.2, "r²SCAN-D4": 12.22, "B2GP-PLYP-D3(BJ)": 12.06, "CCSD(T)": 12.09}, {"member": "e⁻ + SiFBrI → SiFI⁺ + Br + 2 e⁻ (X = I)", "ωB97M-V": 11.43, "PBE0-D3(BJ)": 11.66, "r²SCAN-D4": 11.69, "B2GP-PLYP-D3(BJ)": 11.51, "CCSD(T)": 11.51}], "agreement": {"margin": 0.05, "all methods": {"on_each_member's_sign": {"agree": 3, "disagree": 0}, "on_each_pair's_order": {"agree": 2, "disagree": 0, "too_close_to_tell": 1}}, "PBE0-D3(BJ) against ωB97M-V": {"on_each_member's_sign": {"agree": 3, "disagree": 0}, "on_each_pair's_order": {"agree": 2, "disagree": 0, "too_close_to_tell": 1}, "mean_difference": 0.253, "mean_absolute_difference_as_percent_of_the_mean_size": 2.2, "mean_absolute_difference_in_changes_between_members_as_percent_of_their_mean_size": 9.6}, "r²SCAN-D4 against ωB97M-V": {"on_each_member's_sign": {"agree": 3, "disagree": 0}, "on_each_pair's_order": {"agree": 2, "disagree": 0, "too_close_to_tell": 1}, "mean_difference": 0.293, "mean_absolute_difference_as_percent_of_the_mean_size": 2.5, "mean_absolute_difference_in_changes_between_members_as_percent_of_their_mean_size": 17.3}, "B2GP-PLYP-D3(BJ) against ωB97M-V": {"on_each_member's_sign": {"agree": 3, "disagree": 0}, "on_each_pair's_order": {"agree": 2, "disagree": 0, "too_close_to_tell": 1}, "mean_difference": 0.0967, "mean_absolute_difference_as_percent_of_the_mean_size": 0.8, "mean_absolute_difference_in_changes_between_members_as_percent_of_their_mean_size": 5.8}, "CCSD(T) against ωB97M-V": {"on_each_member's_sign": {"agree": 3, "disagree": 0}, "on_each_pair's_order": {"agree": 2, "disagree": 0, "too_close_to_tell": 1}, "mean_difference": 0.123, "mean_absolute_difference_as_percent_of_the_mean_size": 1.0, "mean_absolute_difference_in_changes_between_members_as_percent_of_their_mean_size": 13.5}}}, {"quantity": "the threshold at 0 K of dissociative attachment, with the electron on what remains, in eV", "methods_and_checks": ["A threshold is the least energy that an electron has to bring for the parts at rest, with no barrier or resonance calculated, and a negative one means that the step gives out energy. Single points in PySCF, in a triple-zeta basis with diffuse functions (quadruple zeta for CCSD(T)), on ωB97X-D3(BJ) structures, with a shared spin–orbit shift and, unless the value is vertical, zero-point energy. A member may never have been made. Each ion has the lowest form that any start reached. Other isomers weren't searched for, and may lie lower. Thresholds of attachment aren't checked against measurements."], "members": [{"member": "e⁻ + SiHFBr → SiHF⁻ + Br (X = H)", "ωB97M-V": 1.86, "PBE0-D3(BJ)": 2.01, "r²SCAN-D4": 2.1, "B2GP-PLYP-D3(BJ)": 2.03, "CCSD(T)": 1.91}, {"member": "e⁻ + SiFClBr → SiFCl⁻ + Br (X = Cl)", "ωB97M-V": 1.16, "PBE0-D3(BJ)": 1.34, "r²SCAN-D4": 1.47, "B2GP-PLYP-D3(BJ)": 1.32, "CCSD(T)": 1.24}, {"member": "e⁻ + SiFBrI → SiFI⁻ + Br (X = I)", "ωB97M-V": 0.88, "PBE0-D3(BJ)": 1.06, "r²SCAN-D4": 1.16, "B2GP-PLYP-D3(BJ)": 1.04, "CCSD(T)": 0.93}], "agreement": {"margin": 0.05, "all methods": {"on_each_member's_sign": {"agree": 3, "disagree": 0}, "on_each_pair's_order": {"agree": 3, "disagree": 0}}, "PBE0-D3(BJ) against ωB97M-V": {"on_each_member's_sign": {"agree": 3, "disagree": 0}, "on_each_pair's_order": {"agree": 3, "disagree": 0}, "mean_difference": 0.17, "mean_absolute_difference_as_percent_of_the_mean_size": 13.1, "mean_absolute_difference_in_changes_between_members_as_percent_of_their_mean_size": 3.1}, "r²SCAN-D4 against ωB97M-V": {"on_each_member's_sign": {"agree": 3, "disagree": 0}, "on_each_pair's_order": {"agree": 3, "disagree": 0}, "mean_difference": 0.277, "mean_absolute_difference_as_percent_of_the_mean_size": 21.3, "mean_absolute_difference_in_changes_between_members_as_percent_of_their_mean_size": 7.1}, "B2GP-PLYP-D3(BJ) against ωB97M-V": {"on_each_member's_sign": {"agree": 3, "disagree": 0}, "on_each_pair's_order": {"agree": 3, "disagree": 0}, "mean_difference": 0.163, "mean_absolute_difference_as_percent_of_the_mean_size": 12.6, "mean_absolute_difference_in_changes_between_members_as_percent_of_their_mean_size": 1.0}, "CCSD(T) against ωB97M-V": {"on_each_member's_sign": {"agree": 3, "disagree": 0}, "on_each_pair's_order": {"agree": 3, "disagree": 0}, "mean_difference": 0.06, "mean_absolute_difference_as_percent_of_the_mean_size": 4.6, "mean_absolute_difference_in_changes_between_members_as_percent_of_their_mean_size": 3.1}}}]}